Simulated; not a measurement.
{"formula": "Zr3NbFe8", "space_group": "R3m", "property": "orbital make-up of the electronic states", "method": {"name": "r²SCAN, with Löwdin's projections of the states", "program": "our DFT code", "known_error": "In our tests on 61 crystals, our DFT code and VASP agreed within 0.05 eV on a centre and 1 point on a share nine times in ten, but another choice of orbitals often changes a share by 10 to 60% of itself, and typically moves a centre by 0.1 eV, or by 0.3 for an early metal's d and 0.7 for a metal's p."}, "notes": ["Our DFT code projects the states on free atoms' orbitals, made orthogonal by Löwdin's method, and our own script averages over energy, so counts and shares are approximate.", "A shell's centre is the mean energy of the middle 80% of its filled states, over all its element's atoms, and its marks are the means around their 10% and 90% points. Its count includes its share of the bonds, so a formally empty shell has one too.", "Energies are from the Fermi level, and states are counted down to −12 eV, or −17 for Zr 4d and Nb 4d. A shell may have gaps between its marks, so its centre is a mean and needn't be a level. Weight in a distant band can pull a mark far out, and the centre too.", "Densities of states are of both spins, and are converged to about 5%, except beside narrow peaks and in dips. Those at the Fermi level are averaged over about 0.1 eV, so beside a steep edge they take in its tail.", "The rest of the states lies in shells that aren't named, such as most elements' outer s, or in no orbital, as between the atoms. Most metals' empty p shells aren't projected on, so their neighbours' counts and shares take in part of that weight.", "The remaining notes are on the crystal's structure and ground state.", "r²SCAN puts the magnetic metals Cr, Fe and Co too low in energy beside many of their compounds, so one that has been made can seem unstable, most of all where that element is among its competing phases.", "r²SCAN can give a metal moments that are too large, or that the real one lacks, and can choose the wrong order."], "structure": {"cell": {"a": 4.984, "c": 24.422}, "sites": [["Zr", "3a", 0, 0, 0], ["Zr", "3a", 0, 0, 0.1259], ["Zr", "3a", 0, 0, 0.5022], ["Nb", "3a", 0, 0, 0.6263], ["Fe", "3a", 0, 0, 0.3134], ["Fe", "3a", 0, 0, 0.8136], ["Fe", "9b", 0.1669, 0.8331, 0.3961], ["Fe", "9b", 0.1666, 0.8334, 0.8977]], "relaxed_in": "r²SCAN", "starting_structure": "a calculated one from the Alexandria database"}, "values": {"filled_shells": {"Zr 4d": {"electrons_per_atom": 3.2, "centre_eV": -2.43, "lower_mark_eV": -4.6, "upper_mark_eV": -0.8}, "Nb 4d": {"electrons_per_atom": 4.3, "centre_eV": -2.49, "lower_mark_eV": -4.5, "upper_mark_eV": -0.7}, "Fe 3d": {"electrons_per_atom": 6.7, "centre_eV": -2.63, "lower_mark_eV": -4.3, "upper_mark_eV": -1.0}}, "states_at_the_fermi_level_per_eV_per_atom": 0.68, "mean_states_per_eV_per_atom_in_ranges_from_the_fermi_level": {"−1.5 to 0 eV": 1.03, "−0.3 to 0 eV": 0.6, "0 to 0.3 eV": 0.84, "0 to 1.5 eV": 1.14}, "shares_at_the_fermi_level_percent": {"Fe 3d": 47, "Zr 4d": 22, "Nb 4d": 15, "the rest": 17}, "states_at_the_fermi_level_per_eV_per_atom_of_its_element": {"Zr 4d": 0.58, "Nb 4d": 1.21, "Fe 3d": 0.47}}, "ground_state": {"method": "r²SCAN", "program": "our DFT code", "energy_above_hull_meV_per_atom": 15, "magnetic_order": "ferrimagnetic"}, "notes_on_the_results": {"notes": ["Within 1.5 eV of the Fermi level the density of states, per eV and atom and averaged over about 0.1 eV, is highest (1.92) at −1.20 eV. Within 1.5 eV of the Fermi level it is lowest (0.25) at −0.60 eV."]}, "run_times": {"this_property": ["Our DFT code, r²SCAN single point with density of states (12 atoms, 8×8×8 k-mesh, 16×16×16 k-mesh for the density of states, spin-polarised): 3.2 min on 16 vCPUs (AMD EPYC)."]}}